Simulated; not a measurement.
{"formula": "BaLa2Te4", "space_group": "Cmcm", "property": "electronic permittivity and Born charges", "method": {"name": "HSE06 perturbation theory, with the ions held, on the structure from r²SCAN+rVV10", "program": "dft", "known_error": "In our tests of HSE06 on 19 crystals without moments, the electronic permittivity was typically 2% from the measured one, and at worst 35% too low."}, "notes": ["The indices and the reflectance, at normal incidence, hold well below the gap and above the vibrations, and the polarisability is by Clausius and Mossotti's relation. A single permittivity is a mean over directions, and the single index and the reflectance follow from the mean electronic permittivity. The principal indices are listed lowest first, and the birefringence is their spread.", "Tensors have x along a and y in the plane of a and b, and a Born tensor is that of the atom at its site's listed position, with a row for each direction of the field. An element's sites are numbered in the structure's order.", "The structure's stability wasn't tested in HSE06.", "The values leave out spin–orbit coupling.", "The remaining notes are on the crystal's structure and ground state.", "Without spin–orbit coupling, a narrow gap in r²SCAN+rVV10 of a compound of Sb, Te, Hg or Tl can be too wide as well as too narrow.", "With spin–orbit coupling a gap in r²SCAN+rVV10 is usually too narrow, so it needn't be nearer the real one than the gap without."], "caution": "Some of these results are doubtful; see the notes after them.", "values": {"electronic_permittivity": 6.93, "refractive_index": 2.63, "principal_refractive_indices": [2.613, 2.621, 2.661], "birefringence": 0.048, "reflectance_below_the_gap": 0.202, "electronic_polarisability_Å3_per_formula_unit": 43.6, "electronic_permittivity_tensor": [[7.08, 0, 0], [0, 6.87, 0], [0, 0, 6.83]], "born_charges_e": [{"site": "Ba", "mean": 2.76, "tensor": [[2.75, 0, 0], [0, 2.96, 0], [0, 0, 2.56]]}, {"site": "La", "mean": 4.07, "tensor": [[4.4, 0, 0], [0, 3.93, 0.4], [0, 0.5, 3.89]]}, {"site": "Te1", "mean": -2.86, "tensor": [[-3.75, 0, 0], [0, -3.02, 0.74], [0, 0.82, -1.83]]}, {"site": "Te2", "mean": -2.8, "tensor": [[-1.7, 0, 0], [0, -2.55, 0], [0, 0, -4.14]]}, {"site": "Te3", "mean": -2.62, "tensor": [[-3.06, 0, 0], [0, -2.62, -0.11], [0, -0.18, -2.19]]}]}, "structure": {"cell": {"a": 4.644, "b": 15.161, "c": 15.645}, "sites": [["Ba", "4c", 0, 0.1117, 0.25], ["La", "8f", 0, 0.3654, 0.0671], ["Te", "4a", 0, 0, 0], ["Te", "4c", 0, 0.4468, 0.25], ["Te", "8f", 0, 0.2707, 0.6182]], "relaxed_in": "r²SCAN+rVV10", "starting_structure": "a calculated one from the Alexandria database"}, "ground_state": {"method": "r²SCAN+rVV10", "program": "dft", "energy_above_hull_meV_per_atom": 46, "magnetic_order": "none"}, "notes_on_the_results": {"notes": ["Those differ slightly, which adds to the error of any difference between the runs, and can by itself fail a check.", "The field's k-mesh was a little too coarse. So HSE06's response is corrected by two thirds of the change that r²SCAN shows from that mesh to a converged one, since HSE06's electronic permittivity changed by about that share in our tests. Uncorrected, the mean electronic permittivity is 6.84.", "Where the gap without exact exchange is narrow or closed, as it is here, HSE06's electronic permittivity can be far off.", "The remaining notes are on the crystal's structure and ground state.", "The crystal lies 46 meV per atom above another structure of this formula, one built by analogy in space group I-42d."]}, "run_times": {"this_property": ["HSE06 single point (14 atoms, 20 k-points): 40 s on 16 vCPUs (Intel Xeon).", "HSE06 DFPT permittivity and Born charges with their ground state (14 atoms, 20 k-points): 51 min on 32 vCPUs (Intel Xeon).", "r²SCAN DFPT permittivity and Born charges with their ground state (14 atoms, 20 k-points): 8.8 min on 16 vCPUs (Intel Xeon).", "r²SCAN DFPT permittivity and Born charges with their ground state (14 atoms, 48 k-points, further k-points of its own for the field's response): 1.9 min on 16 vCPUs (Intel Xeon).", "Together these used 30 vCPU-hours."]}}